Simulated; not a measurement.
{"formula": "MnPd5P", "space_group": "P4/mmm", "property": "magnetic ground state among collinear orders", "method": {"name": "r²SCAN", "program": "dft", "known_error": "On metals of V to Ni other than oxides and halides in our tests, it told rightly whether a magnet has a net moment or is an antiferromagnet in 82 of 96, made strong magnets' net moments 14% too large on average, and gave moments to 13 of 22 that have no magnetic order. Its competing phases and elements may have used one too. Put on one zero, their energies agreed within 0.13 meV per atom in nine of ten, but about one magnetic run in fifty ended in another state."}, "notes": ["The moments are spins alone, and a site's is that within a sphere whose radius is about 0.4 of its atom's shortest bond.", "A label such as Pd1 counts that element's sites, in the structure's order.", "The polarisation is averaged over about 0.1 eV.", "Moments that are too large can reverse the polarisation's sign, as they do in iron.", "In our tests r²SCAN made most magnetic metals' net moments too large, a few by over half. A weak moment can be several times too large, and even a large one may not be real."], "caution": "Some of these results are doubtful; see the notes after them.", "structure": {"cell": {"a": 3.904, "c": 6.85}, "sites": [["Mn", "1a", 0, 0, 0], ["Pd", "1c", 0.5, 0.5, 0], ["Pd", "4i", 0, 0.5, 0.2937], ["P", "1d", 0.5, 0.5, 0.5]], "relaxed_in": "r²SCAN", "starting_structure": "a calculated one, made by putting other elements into a structure from the Materials Project or the Crystallography Open Database and relaxing it with the learned potential PET-OMat"}, "values": {"magnetic_order": "ferromagnetic", "kind_of_order_is_decided_in_this_method": true, "net_moment_μB_per_formula_unit": 4.65, "magnetisation_T": 0.52, "site_moments_μB": {"Mn": 4.26, "Pd1": 0.15, "Pd2": 0.06}, "spin_polarisation_at_fermi_level_percent": 36, "list_of_orders": [{"order": "parallel spins", "energy_meV_per_magnetic_atom": 0}, {"order": "spins opposed in none of the Mn–Mn pairs at 3.91 Å and half at 6.84 Å", "energy_meV_per_magnetic_atom": 7.0}, {"order": "spins opposed in none of the Mn–Mn pairs at 3.91 Å and all at 6.84 Å", "energy_meV_per_magnetic_atom": 18.1}, {"order": "spins opposed in half of the Mn–Mn pairs at 3.91 Å and all at 6.84 Å", "energy_meV_per_magnetic_atom": 35}, {"order": "spins opposed in all of the Mn–Mn pairs at 3.91 Å and none at 6.84 Å", "energy_meV_per_magnetic_atom": 63}]}, "measured": ["Measured: saturation moment per atom 0.5714 μB (anti-CeCoIn5-type tetragonal, powder, 2 K, isothermal magnetization)."], "ground_state": {"method": "r²SCAN", "program": "dft", "energy_above_hull_meV_per_atom": 0}, "notes_on_the_results": {"notes": ["By their coarse meshes of k-points, the list's energies can be several meV off.", "This is the lowest state found from seven collinear starts. The list's distances and energies, per Mn, are from rougher runs with fewer k-points, on the structure relaxed from parallel spins. With the two compared states relaxed and with the full k-points, the best other state of short period (spins opposed in none of the pairs at 3.91 Å and all at 6.84 Å) lies 16.2 meV per Mn higher. An order that turns over less often, as with two layers up and two down, or unevenly, as with one spin in four, lies closer to parallel spins, at +11.8 meV per Mn with the full k-points, but isn't counted as the best other state. The list leaves out further states, from +47 up."]}}